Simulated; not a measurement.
{"formula": "LiHoGe", "space_group": "P-62m", "property": "orbital make-up of the electronic states", "method": {"name": "r²SCAN, with Löwdin's projections of the states", "program": "our DFT code", "known_error": "In our tests on 61 crystals, our DFT code and VASP agreed within 0.05 eV on a centre and 1 point on a share nine times in ten, but another choice of orbitals often changes a share by 10 to 60% of itself, and typically moves a centre by 0.1 eV, or by 0.3 for an early metal's d and 0.7 for a metal's p."}, "notes": ["Our DFT code projects the states on free atoms' orbitals, made orthogonal by Löwdin's method, and our own script averages over energy, so counts and shares are approximate.", "A shell's centre is the mean energy of the middle 80% of its filled states, over all its element's atoms, and its marks are the means around their 10% and 90% points. Its count includes its share of the bonds, so a formally empty shell has one too.", "Energies are from the Fermi level, and states are counted down to −17 eV. A shell may have gaps between its marks, so its centre is a mean and needn't be a level. Weight in a distant band can pull a mark far out, and the centre too.", "Densities of states are of both spins, and are converged to about 5%, except beside narrow peaks and in dips. Those at the Fermi level are averaged over about 0.1 eV, so beside a steep edge they take in its tail.", "The rest of the states lies in shells that aren't named, such as most elements' outer s, or in no orbital, as between the atoms. Most metals' empty p shells aren't projected on, so their neighbours' counts and shares take in part of that weight.", "The d shell of Ho is wide enough to take in part of the neighbours' states, so its weight in the filled states and at the Fermi level can be too high.", "The remaining notes are on the crystal's structure and ground state.", "Ho is calculated as trivalent, with its 4f electrons held in the core, so their moment and levels are left out. Its PAW file is pslibrary's, regenerated with an added f projector that was set by agreement with VASP."], "caution": "The crystal's structure or ground state is in some doubt; see the notes after the results.", "values": {"filled_shells": {"Ho 5d": {"electrons_per_atom": 2.0, "centre_eV": -2.12, "lower_mark_eV": -6.8, "upper_mark_eV": -0.7}, "Ge 4s": {"electrons_per_atom": 1.4, "centre_eV": -8.1, "lower_mark_eV": -8.7, "upper_mark_eV": -6.7}, "Ge 4p": {"electrons_per_atom": 3.5, "centre_eV": -1.79, "lower_mark_eV": -3.3, "upper_mark_eV": -0.7}}, "states_at_the_fermi_level_per_eV_per_atom": 0.042, "mean_states_per_eV_per_atom_in_ranges_from_the_fermi_level": {"−1.5 to 0 eV": 0.55, "−0.3 to 0 eV": 0.08, "0 to 0.3 eV": 0.042, "0 to 1.5 eV": 0.36}, "shares_at_the_fermi_level_percent": {"Ho 5d": 49, "Ge 4p": 45, "the rest": 5}, "states_at_the_fermi_level_per_eV_per_atom_of_its_element": {"Ho 5d": 0.061, "Ge 4s": 0.001, "Ge 4p": 0.056}}, "structure": {"cell": {"a": 7.019, "c": 4.212}, "sites": [["Li", "3f", 0.233, 0, 0], ["Ho", "3g", 0.5768, 0, 0.5], ["Ge", "1b", 0, 0, 0.5], ["Ge", "2c", "1/3", "2/3", 0]], "relaxed_in": "r²SCAN", "starting_structure": "a calculated one from the Materials Project"}, "ground_state": {"method": "r²SCAN", "program": "our DFT code", "energy_above_hull_meV_per_atom": 0, "magnetic_order_without_4f_moments": "none"}, "notes_on_the_results": {"notes": ["Within 1.5 eV of the Fermi level the density of states, per eV and atom and averaged over about 0.1 eV, is highest (1.07) at the lower end of that range. Within 1.5 eV of the Fermi level it is lowest (0.028) at +0.05 eV.", "The remaining notes are on the crystal's structure and ground state.", "Learned potentials relaxed some other structures of this formula and put them higher, and DFT didn't calculate them, so one may still be lower.", "The ground state's bands, in r²SCAN, touch or overlap only slightly, and that functional can close a real gap."]}, "run_times": {"this_property": ["Our DFT code, r²SCAN single point with density of states (9 atoms, 324 k-points, 1,936-point k-mesh for the density of states): 20 s on 16 vCPUs (AMD EPYC)."]}}